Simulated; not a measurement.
{"formula": "SrAgCrF6", "space_group": "P2_1/c", "property": "orbital make-up of the electronic states", "method": {"name": "r²SCAN+U (U = 1 eV on Cr), with Löwdin's projections of the states", "program": "our DFT code", "known_error": "In our tests on eleven compounds of Cr to Ni, VASP's U, which acts on other orbitals than our DFT code's, gave the d states 1 to 9 points more of the valence edge, in one made the lowest empty state another band's, and moved the d states' centre up by up to 0.4 eV and the anion's p down by up to 0.6 in the five where those were compared, while another choice of orbitals often changes a share by 10 to 60% of itself."}, "notes": ["Our DFT code projects the states on free atoms' orbitals, made orthogonal by Löwdin's method, and our own script averages over energy, so counts and shares are approximate.", "A shell's centre is the mean energy of the middle 80% of its filled states, over all its element's atoms, and its marks are the means around their 10% and 90% points. Its count includes its share of the bonds, so a formally empty shell has one too.", "What a shell has below the lowest energy that is counted, as in the 2s bands of N, O and F, is left out, so its count can be short.", "Energies are from the valence-band top, and states are counted down to −12 eV. A shell may have gaps between its marks, so its centre is a mean and needn't be a level. Weight in a distant band can pull a mark far out, and the centre too.", "The U lowers the filled states of the shell that it acts on and raises the empty ones, so these figures depend on its size.", "The shares of the highest filled and the lowest empty state are means over any states that are degenerate with them. Those within 0.3 eV can differ, since a flatter band nearby can outweigh that state.", "The rest of the states lies in shells that aren't named, such as most elements' outer s, or in no orbital, as between the atoms. At the lowest empty state it is so large that the named shells are a poor description. Most metals' empty p shells aren't projected on, so their neighbours' counts and shares take in part of that weight.", "The empty d shell of Sr is projected on for the shares, and not for the counts.", "The d shell of Sr is wide enough to take in part of the neighbours' states, so its weight in the filled states can be too high.", "The remaining notes are on the crystal's structure and ground state.", "In our tests on five chlorides and bromides, the gap in r²SCAN with a U was up to 1.5 eV too narrow. We have tested no fluoride, whose gap may be several eV too narrow.", "r²SCAN+U can choose the wrong magnetic order, or give one to a crystal that really has none."], "caution": "The crystal's structure or ground state is in some doubt; see the notes after the results.", "values": {"filled_shells": {"Ag 4d": {"electrons_per_atom": 9.9, "centre_eV": -0.69, "lower_mark_eV": -2.4, "upper_mark_eV": -0.2}, "Cr 3d": {"electrons_per_atom": 3.9, "centre_eV": -2.41, "lower_mark_eV": -5.3, "upper_mark_eV": -0.3}, "F 2p": {"electrons_per_atom": 5.7, "centre_eV": -4.0, "lower_mark_eV": -5.3, "upper_mark_eV": -2.5}}, "shares_within_0.3_eV_of_the_valence_band_top_percent": {"Ag 4d": 61, "F 2p": 20, "Cr 3d": 17, "the rest": 2}, "shares_within_0.3_eV_of_the_conduction_band_bottom_percent": {"Cr 3d": 54, "F 2p": 14, "Sr 4d": 2, "the rest": 30}, "shares_of_the_highest_filled_state_percent": {"Ag 4d": 49, "F 2p": 24, "Cr 3d": 24, "the rest": 2}, "shares_of_the_lowest_empty_state_percent": {"Cr 3d": 14, "F 2p": 6, "Ag 4d": 1, "Sr 4d": 1, "the rest": 79}, "other_spins_edge_below_the_valence_band_top_eV": 0.21, "other_spins_edge_above_the_conduction_band_bottom_eV": 0.13, "top_and_bottom_have_opposite_spins": false}, "structure": {"cell": {"a": 5.581, "b": 9.489, "c": 9.552, "beta": 93.13}, "sites": [["Ag", "4e", 0.2242, 0.0467, 0.3847], ["Sr", "4e", 0.2556, 0.6733, 0.51], ["Cr", "4e", 0.2738, 0.0807, 0.7407], ["F", "4e", 0.0369, 0.185, 0.6337], ["F", "4e", 0.03, 0.0134, 0.8585], ["F", "4e", 0.2211, 0.583, 0.1217], ["F", "4e", 0.3382, 0.2255, 0.8739], ["F", "4e", 0.4769, 0.6513, 0.8685], ["F", "4e", 0.4941, 0.0248, 0.1464]], "relaxed_in": "r²SCAN+U (U = 1 eV on Cr)", "starting_structure": "a guess, made by putting other elements into another crystal's structure, and relaxing or resizing it with learned potentials"}, "ground_state": {"method": "r²SCAN+U", "program": "our DFT code", "energy_above_hull_meV_per_atom": 0, "magnetic_order": "ferromagnetic", "kind_of_order_is_decided_in_this_method": false}, "notes_on_the_results": {"notes": ["The remaining notes are on the crystal's structure and ground state.", "The magnetic order is undecided, since the lowest states are too close to rank with confidence.", "The gap depends on the order: in r²SCAN+U and on the same k-points, another state, with opposed spins and no net moment, has a gap that is 0.13 eV wider."]}, "run_times": {"this_property": ["Our DFT code, r²SCAN+U single point with density of states, 2 runs (36 atoms, 45 k-points, 360-point k-mesh for the density of states, spin-polarised): 5.7 to 9.8 min each on 16 vCPUs.", "Of these, the runs added for the analysis of the shells (methods run: r²SCAN+U) used 2.6 vCPU-hours.", "Of these, the runs added for the analysis of the band edges (methods run: r²SCAN+U) used 92 vCPU-minutes.", "A calculation may also rest on runs that weren't added for it."]}}